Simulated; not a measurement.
{"formula": "Ti4WAu3", "space_group": "P4/mmm", "property": "plasma frequency and Fermi velocity", "method": {"name": "r²SCAN", "program": "The DFT code and BoltzTraP2 26.3.1", "known_error": "In our tests on 28 metals, its plasma frequencies missed the measured ones by 13% in the median and were mostly too high, most of all in the magnets Fe and FeSn, at 1.7 and 2.6 times the measured."}, "notes": ["BoltzTraP2 interpolated the bands from 960 irreducible k-points. The sums over the Fermi surface are at 300 K, without spin–orbit coupling. The plasma frequency is Drude's, unscreened. All electrons are taken to have one mean free path λ, which isn't calculated. Correlations that make electrons heavier are left out.", "These are the figures of the magnetic order that is given, and can change much with that order.", "The remaining notes are on the crystal's structure and ground state.", "r²SCAN can give a metal moments that are too large, or that the real one lacks, and can choose the wrong order."], "caution": "The crystal's structure or ground state is in some doubt; see the notes after the results.", "structure": {"cell": {"a": 3.149, "c": 13.601}, "sites": [["Ti", "2g", 0, 0, 0.1115], ["Ti", "2g", 0, 0, 0.3697], ["W", "1c", 0.5, 0.5, 0], ["Au", "1d", 0.5, 0.5, 0.5], ["Au", "2h", 0.5, 0.5, 0.2369]], "relaxed_in": "r²SCAN", "starting_structure": "a calculated one from the Alexandria database"}, "values": {"plasma_frequency_eV": 4.01, "rms_fermi_velocity_1e5_m_per_s": 3.49, "resistivity_times_mean_free_path_1e-16_ohm_m2": 12.1, "lowest_plasma_frequency_eV": 2.82, "highest_plasma_frequency_eV": 4.49, "resistivity_times_mean_free_path_along_best_axis_1e-16_ohm_m2": 10.2, "resistivity_times_mean_free_path_along_worst_axis_1e-16_ohm_m2": 19.3, "spin_polarisation_of_current_percent": -33}, "ground_state": {"method": "r²SCAN", "program": "dft", "energy_above_hull_meV_per_atom": 67, "magnetic_order": "ferromagnetic", "kind_of_order_is_decided_in_this_method": false}, "notes_on_the_results": {"notes": ["The plasma frequency is 4.49 eV in the ab plane and 2.82 along c, with a root mean square of 4.01.", "The resistivity times λ is 10.2 × 10⁻¹⁶ Ω m² in the ab plane and 19.3 along c, with a harmonic mean of 12.1.", "The mean plasma frequency is 2.32 eV for the majority spin and 3.27 eV for the minority spin, which add in squares. In these sums the two spins have 0.52 and 0.33 states per eV and atom, with root-mean-square velocities of 2.58 and 4.57 × 10⁵ m/s. With one relaxation time, the current's spin polarisation is 33%, in favour of the minority spin.", "The remaining notes are on the crystal's structure and ground state.", "The magnetic order is undecided, since the lowest states are too close to rank with confidence."]}, "run_times": {"this_property": ["r²SCAN single point with band energies, 8 runs (8 atoms, 676 k-points, spin-polarised): from 17 s (bands at 77 k-points) to 42 s (bands at 320 k-points) on 16 vCPUs, summing to 4.0 min.", "BoltzTraP2, band interpolation and Boltzmann transport, 4 runs (8 atoms, 16 bands): from 8 s (77 irreducible k-points) to 14 s (960 irreducible k-points) on 4 vCPUs (AMD EPYC), summing to 42 s.", "Together these used 66 vCPU-minutes."]}}